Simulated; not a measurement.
{"formula": "ZnIn2Te2Se2", "space_group": "P1", "property": "lattice thermal conductivity", "of": {"temperature_K": 600}, "method": {"name": "the phonons' Boltzmann equation with three-phonon, four-phonon and isotope scattering, and wave-like tunnelling between branches, on forces from r²SCAN+rVV10", "program": "The DFT code, phono3py 4.13 and FourPhonon 1.3, with our own scripts for the force constants", "known_error": "In our test of r²SCAN near 300 K on 44 crystals that are bonded in three dimensions, it lay typically 13% above single crystals' measured values and 50% above polycrystals', and one in ten was off by a factor of 2."}, "notes": ["Te and Se are ordered here on sites with like surroundings, over which a real sample may mix them at random. The conductivity is the ordered model's. Scattering by disorder is left out, so the disordered alloy's may be several times lower, above all where it mixes unlike masses.", "The conductivity is a mean over directions, for the perfect lattice as it is at 0 K, whether or not that survives to this temperature.", "The force constants were fitted to the forces in 296 randomly displaced supercells, with Born charges found by perturbation theory with r²SCAN.", "The strongest bonds set the cubic forces' share, which says little of a loosely held atom.", "The carriers' medians are weighted by the heat that each mode carries, and that of the free path needn't be the product of the other two. These medians follow whichever modes still carry the heat, so more scattering can raise them.", "Branches are counted from the lowest at each wavevector.", "The phonons' mesh has 1,521 wavevectors, and a listed mode's share of the heat is that of all its equivalent wavevectors together. The modes nearest Γ also stand for the longer waves that the mesh misses, so their shares, and those of the lowest frequencies, depend on the mesh. The four-phonon rates are sampled at random, so the lifetime and share of a mode that is scattered mostly that way can be far off.", "Tunnelling between branches is in the conductivity, and is left out of the shares of the heat and of the medians.", "An element's sites are numbered in the order in which the structure lists them.", "Wavevectors q are in the reciprocal axes of the conventional cell.", "The values leave out spin–orbit coupling.", "The remaining notes are on the crystal's structure and ground state.", "The gap in r²SCAN+rVV10 is typically 20 to 30% too narrow, by our tests.", "With spin–orbit coupling a gap in r²SCAN+rVV10 is usually too narrow, so it needn't be nearer the real one than the gap without."], "values": {"conductivity_W_per_m_K": 2.0, "conductivity_by_axis_W_per_m_K": {"a": 1.8, "b": 2.0, "c": 2.2}, "principal_conductivities_W_per_m_K": [1.8, 1.9, 2.2], "isotopically_pure_conductivity_W_per_m_K": 2.0, "conductivity_in_100_nm_grains_W_per_m_K": 1.4, "conductivity_by_axis_within_one_100_nm_grain_W_per_m_K": {"a": 1.3, "b": 1.4, "c": 1.5}, "frequency_below_which_heat_is_carried_in_100_nm_grains_cm-1": {"50%": 35, "90%": 63}, "percent_of_heat_by_the_lowest_three_branches_in_100_nm_grains": 81, "lattice_thermal_diffusivity_mm2_per_s": 1.5, "isochoric_heat_capacity_MJ_per_m3_K": 1.36, "heat_carriers": {"median_free_path_nm": 38, "median_speed_km_per_s": 1.7, "median_lifetime_ps": 19, "percent_of_heat_capacity_that_carries_half_the_heat": 1.0}, "frequency_below_which_heat_is_carried_cm-1": {"50%": 29, "90%": 56}, "percent_of_heat_by_frequency_cm-1": {"0 to 10": 6, "10 to 20": 22, "20 to 30": 23, "30 to 40": 23, "40 to 50": 12, "50 to 60": 5, "60 to 70": 4, "over 70": 4}, "percent_of_heat_by_branch": {"1": 33, "2": 29, "3": 25, "4": 3, "5": 3, "6": 2, "7 to 21": 5}, "modes_that_carry_the_most_heat": [{"branch": 3, "at": "q = (0, 1/13, 0)", "equivalent_wavevectors": 2, "frequency_cm-1": 14, "speed_km_per_s": 2.9, "lifetime_ps": 93, "percent_of_heat": 1.8}, {"branch": 1, "at": "q = (0, 1/13, 0)", "equivalent_wavevectors": 2, "frequency_cm-1": 8, "speed_km_per_s": 2.1, "lifetime_ps": 170, "percent_of_heat": 1.8}, {"branch": 1, "at": "q = (1/13, 0, 0)", "equivalent_wavevectors": 2, "frequency_cm-1": 7, "speed_km_per_s": 2.0, "lifetime_ps": 160, "percent_of_heat": 1.5}, {"branch": 3, "at": "q = (0, 0, 1/9)", "equivalent_wavevectors": 2, "frequency_cm-1": 19, "speed_km_per_s": 3.2, "lifetime_ps": 55, "percent_of_heat": 1.4}, {"branch": 3, "at": "q = (1/13, 0, 0)", "equivalent_wavevectors": 2, "frequency_cm-1": 16, "speed_km_per_s": 3.2, "lifetime_ps": 55, "percent_of_heat": 1.3}, {"branch": 3, "at": "q = (1/13, 0, −1/9)", "equivalent_wavevectors": 2, "frequency_cm-1": 20, "speed_km_per_s": 3.2, "lifetime_ps": 44, "percent_of_heat": 1.2}, {"branch": 3, "at": "q = (0, 1/13, −1/9)", "equivalent_wavevectors": 2, "frequency_cm-1": 22, "speed_km_per_s": 3.5, "lifetime_ps": 36, "percent_of_heat": 1.2}, {"branch": 3, "at": "q = (1/13, −1/13, 0)", "equivalent_wavevectors": 2, "frequency_cm-1": 21, "speed_km_per_s": 3.2, "lifetime_ps": 46, "percent_of_heat": 1.1}], "heat_capacity_weighted_anharmonic_linewidth_percent_of_frequency": 2.7, "that_linewidth_without_four_phonon_scattering_percent": 1.6, "cubic_forces_at_classical_thermal_displacements_percent_of_harmonic": 28, "four_phonon_percent_of_heat_carrying_phonons_scattering": 16, "tunnelling_percent_of_conductivity": 4}, "structure": {"cell": {"a": 5.873, "b": 5.975, "c": 7.273, "alpha": 113.28, "beta": 113.78, "gamma": 89.95}, "sites": [["Zn", "1a", 0, 0, 0], ["In", "1a", 0.5018, 0.4708, 0.0062], ["In", "1a", 0.7307, 0.2332, 0.5034], ["Te", "1a", 0.1323, 0.6365, 0.7302], ["Te", "1a", 0.9264, 0.8531, 0.2739], ["Se", "1a", 0.344, 0.367, 0.2568], ["Se", "1a", 0.6118, 0.0805, 0.7504]], "relaxed_in": "r²SCAN+rVV10", "starting_structure": "a calculated one from the Open Quantum Materials Database"}, "ground_state": {"method": "r²SCAN+rVV10", "program": "dft", "energy_above_hull_meV_per_atom": 10, "magnetic_order": "none"}, "notes_on_the_results": {"notes": ["The direction of the lowest principal value lies 25° from the normal to b and c.", "The conductivity would be 21% higher without four-phonon scattering, and unchanged in the relaxation-time approximation.", "Our own correction for the longest sound waves, which phono3py's mesh samples poorly, gives 11% of the conductivity.", "The grains' walls are taken to scatter every phonon. The conductivity in grains includes 0.08 W/(m K) of tunnelling, which was calculated again with the walls' scattering added to the modes' widths. The values by axis within one grain include tunnelling.", "Tunnelling isn't calculated again for the mean values without four-phonon scattering and with one isotope of each element, but is held at 0.08 W/(m K).", "By the fitted force constants, the lowest optical mode at Γ is 57 cm⁻¹, with 39% of its kinetic energy on In (20% on In2 and 19% on In1), 38% on Te (25% on Te1 and 13% on Te2) and 15% on Se; and the lowest mode of the waves that double the cell, at q = (1/2, 1/2, 0), is 29 cm⁻¹, with 41% of its kinetic energy on In (27% on In2 and 14% on In1), 34% on Te (26% on Te1) and 18% on Se (14% on Se2). Under 40 cm⁻¹ the fit can be off by tens of cm⁻¹, and can hide a weak instability. A mode can be low because its atoms are heavy, so these shares needn't show which atom is held most loosely.", "A separate calculation of its harmonic spectrum, by frozen waves, found no imaginary mode at its own wavevectors."]}, "run_times": {"this_property": ["Drawing of randomly displaced supercells: 1 s on 4 vCPUs (AMD EPYC).", "r²SCAN+rVV10 single point, 206 runs: from 7 s (28 atoms, 2×2×2 k-mesh) to 19 s (35 atoms, 16 k-points) on 16 vCPUs, summing to 36 min.", "r²SCAN+rVV10 single point, 94 runs (21 atoms): from 11 s (9 k-points) to 26 s (12 k-points) on 4 vCPUs (AMD EPYC), summing to 26 min.", "r²SCAN DFPT permittivity and Born charges with their ground state (7 atoms, 150 k-points, 567-point k-mesh for the density and further k-points of its own for the field's response): 3.6 min on 16 vCPUs (AMD EPYC).", "phono3py and FourPhonon, phonon Boltzmann transport with three-phonon scattering and randomly sampled four-phonon processes, after a fit of force constants to given forces (7 atoms, 1,521 three-phonon q-points): 8.1 min on 16 vCPUs (Intel Xeon).", "Together these used 15 vCPU-hours."]}}